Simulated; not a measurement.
{"material": "NbGe₂ on AlAs(001)", "family": "semiconductors under one contact", "design": {"semiconductor": "AlAs", "face": "(001)", "contact": "NbGe2"}, "name": "NbGe₂ on AlAs(001)", "semiconductor": "AlAs", "semiconductor_face": "(001)", "contact": "NbGe2", "contact_structure": "CrSi₂ type", "contact_space_group": "P6_222", "spin": "none, so any magnetic order is left out", "terminating_element": null, "segregated_element": null, "method": "Periodic cells of alternating semiconductor and contact, each with two interfaces and its own orientation of the contact, which takes the strain. The learned potential PET-MAD chose each cell's endings and arrangement. Our DFT code then relaxed all but the semiconductor's middle in r²SCAN (PAW, 480 eV). A barrier joins r²SCAN's Fermi level to the bulk's HSE06 band edges through the electrostatic potential in that middle, with spin–orbit coupling in the valence edge. It and the interface energy are means of the cell's two interfaces. The interface energy is against the bulk semiconductor and the strained contact, whose strain energy is the learned potential's, at the chemical potentials given, and against the pure element for any added atoms. A relaxation has settled once its forces are under 0.12 eV/Å and the next step promises under 0.03 eV, or once they are under 0.35 eV/Å and two steps have gained under 0.03 eV.", "check_against_measurements": {"summary": "The calculated electron barriers were compared with 84 published values, for cleanly laid metals and a few silicides on 16 semiconductors, and their difference between two semiconductors under one contact was 0.42 eV off (root mean square), or 0.38 eV without two partly finished cases. Diamond, SiC, GaN and ZnO were then set aside, as their barriers had been 0.6 to 1.2 eV off in separate checks of changing the contact, and on the other eleven it was 0.30 eV off, against 0.58 eV for predicting none, with barriers that were 0.16 eV too low on average, and nearly 0.4 eV on ZnS, ZnTe and CdTe. The difference between two contacts on one III–V crystal was worse than predicting none, and so was that between two nitrides or other such compounds on Si or Ge. On Ge, counting a later comparison, six of the seven contacts that were calculated under 0.35 eV measure 0.49 to 0.60. The ordered alloys, InAs, GaSb, AlSb, AlP, BP, BAs, BeTe, CdSe, the polar faces of CdS, compound contacts on any of these but Si and Ge, hole barriers, interface energies and the effect of changing the face are unchecked.", "properties": {"electron barrier": {"bar": "missed, with an error in a change of 0.42 eV, against a bar of 0.40 and 1.50 for predicting no change, once two partly finished cases are counted", "least_change_taken_as_resolved": "0.45 eV"}}, "failed": {"a barrier's change between two contacts on one III–V crystal": "an error in a change of 0.22 eV, against a bar of 0.40 and 0.17 for predicting no change", "a barrier's change between two nitrides or other such compounds on Si or Ge": "an error in a change of 0.36 eV, against a bar of 0.40 and 0.26 for predicting no change"}}, "notes": ["arsenic's chemical potential is against its layers as r²SCAN relaxed them, which lie much further apart than in grey arsenic", "every interface is clean and at 0 K; the search lets the outer 3 to 4 Å of each crystal mix, which for a reactive metal can take up most or all of the contact, as that may be only 11 Å thick", "the search is short and can miss the lowest arrangement, and the barriers have no image lowering or band bending", "the k-mesh is shifted to leave out the zone's centre, so states at a band's very edge aren't sampled; a negative barrier means that the Fermi level lies in the band, and its size is rough", "VASP supplied the band edges' small steps from the k-mesh to the true extrema, and the spin–orbit shift"], "caution": "Some of these results are doubtful; see the notes after them.", "electron_barrier_eV": 0.83, "hole_barrier_eV": 1.16, "hse06_band_gap_eV": 1.99, "interface_energy_J_per_m2": 1.25, "values_are": "means over the cells", "cells_without_a_result": 0, "barrier_standard_error_eV": 0.1, "barrier_standard_error_is": "from the 0.14 eV by which such a contact's cells usually scatter", "chemical_potentials_against_the_elements_eV": {"Al": -0.63, "As": -0.63, "Nb": -0.49, "Ge": -0.25}, "cells": [{"contact_face": "(10-10)", "contact_strains_percent": [0.6, -5.1], "area_angstrom2": 96.7, "formula": "Al50As53Ge58Nb33", "electron_barrier_eV": 0.82, "hole_barrier_eV": 1.17, "interface_energy_J_per_m2": 1.19, "rough_electron_barriers_at_the_semiconductors_upper_and_lower_faces_from_the_field_in_its_middle_eV": [0.87, 0.77], "k_mesh": [4, 2, 1], "largest_force_eV_per_angstrom": 0.06, "relaxation_settled": true, "thickest_mixed_layer_angstrom": 1.0, "contact_atoms": 91, "contact_atoms_over_3.6_angstrom_from_the_semiconductors": 57, "structure_from_the_learned_potential": {"lattice_angstrom": [[8.028, 0.0, 0.0], [0.0, 12.041, 0.0], [0.392, -2.004, 39.126]], "species": ["Nb", "Nb", "Nb", "Ge", "Ge", "Ge", "Ge", "Ge", "Ge", "Ge", "Ge", "Ge", "Nb", "Nb", "Nb", "Nb", "Nb", "Nb", "Ge", "Ge", "As", "As", "As", "As", "As", "As", "Al", "Al", "Al", "Al", "Al", "Al", "As", "As", "As", "As", "As", "As", "Al", "Al", "Al", "Al", "Al", "Al", "As", "As", "As", "As", "As", "As", "Al", "Al", "Al", "Al", "Al", "Al", "As", "As", "As", "As", "As", "As", "Al", "Al", "Al", "Al", "Al", "Al", "As", "As", "As", "As", "As", "As", "Al", "Al", "Al", "Al", "Al", "Al", "As", "As", "As", "As", "As", "As", "Al", "Al", "Al", "Al", "Al", "Al", "As", "As", "As", "As", "As", "As", "Al", "Al", "Al", "Al", "Al", "Al", "As", "As", "As", "As", "As", "As", "Al", "Al", "Al", "Al", "Al", "Al", "As", "As", "Ge", "As", "As", "As", "Al", "Al", "Ge", "Nb", "Nb", "Nb", "Nb", "Nb", "Nb", "Ge", "Ge", "Ge", "Ge", "Ge", "Ge", "Ge", "Ge", "Ge", "Nb", "Nb", "Nb", "Ge", "Ge", "Ge", "Ge", "Ge", "Ge", "Ge", "Ge", "Ge", "Nb", "Nb", "Nb", "Nb", "Nb", "Nb", "Ge", "Ge", "Ge", "Ge", "Ge", "Ge", "Ge", "Ge", "Ge", "Nb", "Nb", "Nb", "Ge", "Ge", "Ge", "Ge", "Ge", "Ge", "Ge", "Ge", "Ge", "Nb", "Nb", "Nb", "Nb", "Nb", "Nb", "Ge", "Ge", "Ge", "Ge", "Ge", "Ge", "Ge", "Ge", "Ge"], "cartesian_positions_angstrom": [[7.335, 4.001, -15.32], [1.989, 12.047, -15.308], [4.672, 8.05, -15.319], [3.557, 5.704, -14.706], [0.425, 6.345, -14.707], [0.864, 9.736, -14.531], [3.12, 2.311, -14.526], [6.205, 1.74, -14.469], [5.804, 10.304, -14.469], [0.705, 2.005, -13.941], [6.006, 6.023, -13.962], [3.275, 10.042, -13.933], [7.216, 8.268, -13.222], [4.793, 3.782, -13.221], [7.526, 11.75, -13.202], [4.485, 0.293, -13.2], [2.175, 7.52, -13.209], [1.804, 4.529, -13.207], [7.309, 3.904, -12.406], [4.698, 8.145, -12.403], [3.827, 5.746, -11.531], [0.165, 6.294, -11.531], [8.007, 9.997, -11.324], [4.041, 2.044, -11.317], [8.0, 1.625, -11.315], [4.054, 10.422, -11.3], [6.014, 6.021, -10.132], [2.003, 10.09, -9.957], [2.017, 1.947, -9.955], [5.986, 1.932, -9.88], [1.996, 6.018, -9.892], [6.064, 10.103, -9.878], [6.044, 4.047, -8.611], [5.996, 7.991, -8.607], [2.05, 8.055, -8.542], [1.96, 3.982, -8.542], [2.005, 12.039, -8.474], [6.024, 12.039, -8.398], [4.02, 4.022, -7.154], [8.021, 8.018, -7.152], [4.039, 8.004, -7.1], [8.0, 4.036, -7.101], [4.0, 12.034, -7.038], [0.015, 0.007, -7.035], [4.014, 2.033, -5.689], [4.015, 6.0, -5.695], [4.017, 10.008, -5.672], [8.024, 2.034, -5.67], [8.026, 6.039, -5.694], [8.027, 10.007, -5.688], [6.021, 10.034, -4.257], [6.021, 2.007, -4.257], [6.021, 6.021, -4.257], [2.007, 10.034, -4.257], [2.007, 2.007, -4.257], [2.007, 6.021, -4.257], [6.021, 0.0, -2.838], [6.021, 4.014, -2.838], [6.021, 8.028, -2.838], [2.007, 12.041, -2.838], [2.007, 4.014, -2.838], [2.007, 8.028, -2.838], [0.0, 8.028, -1.419], [0.0, 0.0, -1.419], [0.0, 4.014, -1.419], [4.014, 8.028, -1.419], [4.014, 0.0, -1.419], [4.014, 4.014, -1.419], [0.0, 10.034, 0.0], [0.0, 2.007, 0.0], [0.0, 6.021, 0.0], [4.014, 10.034, 0.0], [4.014, 2.007, 0.0], [4.014, 6.021, 0.0], [2.007, 6.021, 1.419], [2.007, 10.034, 1.419], [2.007, 2.007, 1.419], [6.021, 6.021, 1.419], [6.021, 10.034, 1.419], [6.021, 2.007, 1.419], [2.007, 8.028, 2.838], [2.007, 0.0, 2.838], [2.007, 4.014, 2.838], [6.021, 8.028, 2.838], [6.021, 0.0, 2.838], [6.021, 4.014, 2.838], [4.014, 4.014, 4.257], [4.014, 8.028, 4.257], [4.014, 0.0, 4.257], [8.028, 4.014, 4.257], [8.028, 8.028, 4.257], [8.028, 0.0, 4.257], [4.025, 6.008, 5.67], [3.997, 10.048, 5.67], [4.006, 2.006, 5.712], [8.018, 6.023, 5.699], [8.043, 10.024, 5.69], [8.016, 2.011, 5.674], [6.008, 10.023, 7.051], [2.025, 6.042, 7.075], [1.972, 1.997, 7.111], [6.032, 2.051, 7.117], [2.018, 10.071, 7.119], [6.004, 5.958, 7.119], [6.122, -0.01, 8.44], [1.93, 4.034, 8.473], [5.921, 8.008, 8.465], [2.133, 8.056, 8.526], [1.996, 12.04, 8.624], [5.976, 4.01, 8.66], [-0.003, 8.002, 9.661], [4.133, 0.127, 9.861], [3.86, 3.845, 10.029], [0.033, 4.048, 10.089], [7.969, 0.056, 10.093], [4.074, 7.893, 10.157], [4.654, 10.171, 11.284], [8.003, 9.832, 11.304], [2.77, 5.872, 11.328], [7.526, 6.277, 11.331], [2.212, 2.213, 11.379], [5.231, 1.811, 11.382], [7.736, 2.0, 12.054], [5.169, 6.023, 12.253], [2.333, 10.046, 12.345], [0.866, 4.412, 12.802], [6.583, 11.622, 12.842], [3.906, 3.64, 12.883], [6.245, 8.49, 12.915], [3.532, 0.353, 12.913], [1.214, 7.683, 12.945], [6.409, 4.012, 13.594], [3.76, 7.987, 13.66], [1.013, 0.052, 13.665], [2.631, 5.729, 14.27], [2.158, 2.322, 14.323], [5.282, 1.721, 14.326], [7.509, 6.322, 14.348], [4.858, 10.337, 14.386], [7.956, 9.76, 14.41], [7.731, 2.025, 15.095], [2.39, 10.048, 15.145], [5.065, 6.029, 15.155], [3.505, 0.352, 15.764], [6.185, 8.369, 15.782], [0.842, 4.358, 15.75], [6.611, 11.733, 15.779], [1.275, 7.689, 15.767], [3.941, 3.689, 15.766], [6.408, 4.018, 16.477], [1.051, 0.016, 16.491], [3.723, 8.035, 16.5], [5.256, 1.687, 17.255], [7.936, 9.72, 17.264], [2.579, 5.695, 17.262], [2.189, 2.35, 17.256], [4.864, 10.378, 17.266], [7.545, 6.36, 17.261], [7.735, 2.015, 18.029], [2.386, 10.044, 18.049], [5.062, 6.028, 18.034], [3.927, 3.726, 18.697], [6.598, 11.755, 18.714], [1.248, 7.743, 18.71], [3.52, 0.304, 18.712], [6.201, 8.334, 18.718], [0.841, 4.314, 18.696], [6.397, 4.024, 19.454], [1.043, 0.008, 19.468], [3.722, 8.039, 19.467], [2.165, 2.344, 20.123], [4.841, 10.371, 20.142], [7.523, 6.357, 20.13], [5.275, 1.685, 20.131], [7.957, 9.714, 20.146], [2.603, 5.697, 20.124], [5.062, 6.028, 20.886], [7.736, 2.015, 20.885], [2.387, 10.042, 20.909], [3.915, 3.694, 21.59], [6.593, 11.725, 21.6], [1.244, 7.709, 21.607], [0.85, 4.35, 21.593], [3.523, 0.335, 21.609], [6.2, 8.36, 21.601], [6.396, 4.02, 22.404], [1.037, -0.009, 22.427], [3.73, 8.05, 22.433], [2.577, 5.744, 23.057], [5.243, 1.699, 23.065], [7.899, 9.72, 23.095], [2.19, 2.297, 23.06], [4.894, 10.36, 23.096], [7.549, 6.342, 23.064]]}, "structure_relaxed_in_r2scan": {"lattice_angstrom": [[8.028, 0.0, 0.0], [0.0, 12.041, 0.0], [0.396, -1.992, 39.158]], "species": ["Nb", "Nb", "Nb", "Ge", "Ge", "Ge", "Ge", "Ge", "Ge", "Ge", "Ge", "Ge", "Nb", "Nb", "Nb", "Nb", "Nb", "Nb", "Ge", "Ge", "As", "As", "As", "As", "As", "As", "Al", "Al", "Al", "Al", "Al", "Al", "As", "As", "As", "As", "As", "As", "Al", "Al", "Al", "Al", "Al", "Al", "As", "As", "As", "As", "As", "As", "Al", "Al", "Al", "Al", "Al", "Al", "As", "As", "As", "As", "As", "As", "Al", "Al", "Al", "Al", "Al", "Al", "As", "As", "As", "As", "As", "As", "Al", "Al", "Al", "Al", "Al", "Al", "As", "As", "As", "As", "As", "As", "Al", "Al", "Al", "Al", "Al", "Al", "As", "As", "As", "As", "As", "As", "Al", "Al", "Al", "Al", "Al", "Al", "As", "As", "As", "As", "As", "As", "Al", "Al", "Al", "Al", "Al", "Al", "As", "As", "Ge", "As", "As", "As", "Al", "Al", "Ge", "Nb", "Nb", "Nb", "Nb", "Nb", "Nb", "Ge", "Ge", "Ge", "Ge", "Ge", "Ge", "Ge", "Ge", "Ge", "Nb", "Nb", "Nb", "Ge", "Ge", "Ge", "Ge", "Ge", "Ge", "Ge", "Ge", "Ge", "Nb", "Nb", "Nb", "Nb", "Nb", "Nb", "Ge", "Ge", "Ge", "Ge", "Ge", "Ge", "Ge", "Ge", "Ge", "Nb", "Nb", "Nb", "Ge", "Ge", "Ge", "Ge", "Ge", "Ge", "Ge", "Ge", "Ge", "Nb", "Nb", "Nb", "Nb", "Nb", "Nb", "Ge", "Ge", "Ge", "Ge", "Ge", "Ge", "Ge", "Ge", "Ge"], "cartesian_positions_angstrom": [[7.344, 3.989, -15.338], [1.998, 12.042, -15.328], [4.678, 8.053, -15.34], [3.586, 5.703, -14.716], [0.408, 6.339, -14.717], [0.889, 9.707, -14.572], [3.106, 2.335, -14.567], [6.212, 1.697, -14.492], [5.811, 10.344, -14.496], [0.701, 1.993, -13.999], [6.012, 6.022, -13.972], [3.294, 10.048, -13.996], [7.208, 8.271, -13.255], [4.817, 3.772, -13.254], [7.59, 11.745, -13.227], [4.434, 0.296, -13.226], [2.17, 7.544, -13.239], [1.821, 4.5, -13.241], [7.299, 3.942, -12.416], [4.726, 8.1, -12.415], [3.831, 5.755, -11.522], [0.174, 6.287, -11.523], [7.98, 9.979, -11.328], [4.054, 2.063, -11.326], [8.004, 1.667, -11.308], [4.029, 10.374, -11.305], [6.016, 6.021, -10.138], [1.975, 10.074, -9.963], [2.031, 1.967, -9.964], [6.003, 1.963, -9.872], [2.002, 6.021, -9.885], [6.032, 10.077, -9.872], [6.035, 4.063, -8.588], [6.003, 7.978, -8.588], [2.042, 8.056, -8.532], [1.967, 3.985, -8.533], [2.004, 12.041, -8.495], [6.018, 12.041, -8.421], [4.017, 4.022, -7.144], [8.021, 8.02, -7.143], [4.035, 8.011, -7.101], [8.002, 4.03, -7.101], [3.997, 12.034, -7.058], [0.012, 0.006, -7.057], [4.012, 2.027, -5.685], [4.012, 6.007, -5.687], [4.016, 10.015, -5.67], [8.024, 2.025, -5.67], [8.028, 6.035, -5.686], [8.028, 10.014, -5.685], [6.021, 10.034, -4.257], [6.021, 2.007, -4.257], [6.021, 6.021, -4.257], [2.007, 10.034, -4.257], [2.007, 2.007, -4.257], [2.007, 6.021, -4.257], [6.021, 0.0, -2.838], [6.021, 4.014, -2.838], [6.021, 8.028, -2.838], [2.007, 12.041, -2.838], [2.007, 4.014, -2.838], [2.007, 8.028, -2.838], [0.0, 8.028, -1.419], [0.0, 0.0, -1.419], [0.0, 4.014, -1.419], [4.014, 8.028, -1.419], [4.014, 0.0, -1.419], [4.014, 4.014, -1.419], [0.0, 10.034, 0.0], [0.0, 2.007, 0.0], [0.0, 6.021, 0.0], [4.014, 10.034, 0.0], [4.014, 2.007, 0.0], [4.014, 6.021, 0.0], [2.007, 6.021, 1.419], [2.007, 10.034, 1.419], [2.007, 2.007, 1.419], [6.021, 6.021, 1.419], [6.021, 10.034, 1.419], [6.021, 2.007, 1.419], [2.007, 8.028, 2.838], [2.007, 0.0, 2.838], [2.007, 4.014, 2.838], [6.021, 8.028, 2.838], [6.021, 0.0, 2.838], [6.021, 4.014, 2.838], [4.014, 4.014, 4.257], [4.014, 8.028, 4.257], [4.014, 0.0, 4.257], [8.028, 4.014, 4.257], [8.028, 8.028, 4.257], [8.028, 0.0, 4.257], [3.999, 6.007, 5.664], [4.005, 10.05, 5.663], [4.007, 2.007, 5.704], [7.992, 6.016, 5.674], [8.044, 10.034, 5.667], [8.012, 2.009, 5.67], [6.022, 10.042, 7.049], [1.985, 6.01, 7.062], [1.971, 1.993, 7.11], [6.029, 2.044, 7.125], [2.014, 10.087, 7.099], [5.986, 5.959, 7.105], [6.177, -0.004, 8.46], [1.865, 4.017, 8.484], [5.9, 8.011, 8.429], [2.05, 8.05, 8.446], [2.048, 12.049, 8.615], [5.914, 4.011, 8.647], [-0.045, 8.02, 9.663], [4.19, 0.078, 9.877], [3.792, 3.877, 10.036], [-0.06, 4.058, 10.092], [8.059, 0.082, 10.123], [3.972, 7.872, 10.015], [4.622, 10.053, 11.242], [8.032, 9.853, 11.303], [2.894, 5.957, 11.344], [7.569, 6.295, 11.35], [2.209, 2.196, 11.426], [5.195, 1.816, 11.413], [7.718, 2.012, 12.055], [5.22, 6.043, 12.35], [2.375, 9.998, 12.405], [0.903, 4.4, 12.805], [6.549, 11.619, 12.857], [3.893, 3.667, 12.914], [6.307, 8.524, 12.936], [3.541, 0.355, 12.959], [1.238, 7.65, 12.957], [6.43, 4.008, 13.652], [3.8, 7.964, 13.716], [1.001, 0.072, 13.697], [2.638, 5.725, 14.323], [2.179, 2.308, 14.357], [5.274, 1.734, 14.364], [7.527, 6.321, 14.379], [4.857, 10.317, 14.389], [7.968, 9.788, 14.431], [7.742, 2.027, 15.142], [2.403, 10.051, 15.195], [5.081, 6.032, 15.242], [3.513, 0.35, 15.787], [6.202, 8.39, 15.788], [0.849, 4.364, 15.766], [6.613, 11.729, 15.77], [1.284, 7.691, 15.779], [3.953, 3.683, 15.793], [6.419, 4.012, 16.528], [1.052, 0.022, 16.53], [3.737, 8.043, 16.542], [5.265, 1.682, 17.268], [7.951, 9.73, 17.273], [2.606, 5.7, 17.267], [2.191, 2.357, 17.275], [4.867, 10.383, 17.273], [7.55, 6.357, 17.261], [7.741, 2.018, 18.063], [2.395, 10.05, 18.077], [5.08, 6.036, 18.078], [3.934, 3.725, 18.728], [6.598, 11.755, 18.733], [1.253, 7.741, 18.735], [3.529, 0.315, 18.741], [6.22, 8.348, 18.737], [0.855, 4.324, 18.712], [6.411, 4.03, 19.496], [1.048, 0.013, 19.492], [3.738, 8.041, 19.491], [2.172, 2.356, 20.143], [4.849, 10.386, 20.158], [7.527, 6.372, 20.147], [5.288, 1.683, 20.142], [7.966, 9.716, 20.163], [2.613, 5.697, 20.139], [5.067, 6.04, 20.906], [7.747, 2.019, 20.899], [2.394, 10.05, 20.914], [3.936, 3.706, 21.6], [6.603, 11.737, 21.62], [1.252, 7.725, 21.62], [0.848, 4.351, 21.6], [3.535, 0.328, 21.624], [6.21, 8.364, 21.62], [6.406, 4.029, 22.42], [1.048, 0.007, 22.425], [3.737, 8.052, 22.424], [2.574, 5.736, 23.086], [5.254, 1.698, 23.094], [7.901, 9.739, 23.123], [2.213, 2.32, 23.087], [4.913, 10.363, 23.124], [7.559, 6.36, 23.092]]}}, {"contact_face": "(10-10)", "contact_strains_percent": [0.6, -5.1], "area_angstrom2": 96.7, "formula": "Al49As54Ge56Nb33", "electron_barrier_eV": 0.84, "hole_barrier_eV": 1.15, "interface_energy_J_per_m2": 1.32, "k_mesh": [4, 2, 1], "largest_force_eV_per_angstrom": 0.058, "relaxation_settled": true, "thickest_mixed_layer_angstrom": 0.0, "contact_atoms": 89, "contact_atoms_over_3.6_angstrom_from_the_semiconductors": 57, "structure_from_the_learned_potential": {"lattice_angstrom": [[8.028, 0.0, 0.0], [0.0, 12.041, 0.0], [-2.962, -1.311, 39.315]], "species": ["Ge", "Ge", "Ge", "Ge", "Ge", "Ge", "Nb", "Nb", "Nb", "Ge", "Ge", "Ge", "Ge", "Ge", "Ge", "Ge", "Nb", "Nb", "Nb", "Nb", "Nb", "Nb", "Ge", "Ge", "Al", "As", "As", "As", "As", "As", "As", "Al", "Al", "Al", "Al", "Al", "Al", "As", "As", "As", "As", "As", "As", "Al", "Al", "Al", "Al", "Al", "Al", "As", "As", "As", "As", "As", "As", "Al", "Al", "Al", "Al", "Al", "Al", "As", "As", "As", "As", "As", "As", "Al", "Al", "Al", "Al", "Al", "Al", "As", "As", "As", "As", "As", "As", "Al", "Al", "Al", "Al", "Al", "Al", "As", "As", "As", "As", "As", "As", "Al", "Al", "Al", "Al", "Al", "Al", "As", "As", "As", "As", "As", "As", "Al", "Al", "Al", "Al", "Al", "Al", "As", "As", "As", "As", "As", "As", "Al", "Al", "Al", "Al", "Al", "Al", "As", "As", "As", "As", "As", "As", "Ge", "Ge", "Nb", "Nb", "Nb", "Nb", "Nb", "Nb", "Ge", "Ge", "Ge", "Ge", "Ge", "Ge", "Ge", "Ge", "Ge", "Nb", "Nb", "Nb", "Ge", "Ge", "Ge", "Ge", "Ge", "Ge", "Ge", "Ge", "Ge", "Nb", "Nb", "Nb", "Nb", "Nb", "Nb", "Ge", "Ge", "Ge", "Ge", "Ge", "Ge", "Ge", "Ge", "Ge", "Nb", "Nb", "Nb", "Ge", "Ge", "Ge", "Ge", "Ge", "Ge", "Ge", "Ge", "Ge", "Nb", "Nb", "Nb", "Nb", "Nb", "Nb", "Ge", "Ge", "Ge"], "cartesian_positions_angstrom": [[3.561, 4.365, -15.998], [0.463, 3.667, -15.996], [5.794, 11.72, -15.981], [6.255, 8.355, -15.982], [0.888, 0.37, -15.97], [3.137, 7.663, -15.96], [2.007, 10.036, -15.543], [7.372, 6.006, -15.433], [4.673, 2.024, -15.436], [4.414, 9.795, -14.632], [7.631, 10.276, -14.632], [1.771, 5.784, -14.476], [2.252, 2.244, -14.468], [7.029, 1.711, -14.457], [5.022, 6.317, -14.446], [6.022, 4.009, -13.711], [0.747, 0.32, -13.218], [3.273, 7.708, -13.213], [3.523, 4.331, -13.189], [0.495, 3.703, -13.194], [5.864, 11.49, -13.153], [6.182, 8.58, -13.154], [0.558, 7.532, -13.089], [3.46, 0.491, -13.082], [2.014, 10.039, -12.866], [4.229, 9.824, -11.523], [7.816, 10.246, -11.529], [0.028, 5.708, -11.415], [3.984, 2.32, -11.412], [0.023, 1.976, -11.305], [3.985, 6.052, -11.297], [2.004, 10.031, -10.005], [6.048, 5.976, -9.993], [5.994, 2.052, -9.994], [1.969, 5.959, -9.937], [2.038, 2.065, -9.94], [6.025, 10.034, -9.822], [2.023, 12.037, -8.583], [1.991, 8.028, -8.581], [6.021, 4.014, -8.513], [6.07, 7.976, -8.522], [5.974, 0.051, -8.522], [2.005, 4.011, -8.453], [8.027, 12.044, -7.136], [4.015, 8.025, -7.136], [4.02, 4.016, -7.081], [3.988, 12.029, -7.085], [0.026, 8.04, -7.084], [8.02, 4.012, -7.078], [4.01, 2.0, -5.677], [4.013, 6.034, -5.688], [4.014, 10.016, -5.691], [8.028, 1.992, -5.687], [8.031, 6.027, -5.676], [8.028, 10.052, -5.69], [6.021, 10.034, -4.257], [6.021, 2.007, -4.257], [6.021, 6.021, -4.257], [2.007, 10.034, -4.257], [2.007, 2.007, -4.257], [2.007, 6.021, -4.257], [6.021, 0.0, -2.838], [6.021, 4.014, -2.838], [6.021, 8.028, -2.838], [2.007, 12.041, -2.838], [2.007, 4.014, -2.838], [2.007, 8.028, -2.838], [0.0, 8.028, -1.419], [0.0, 0.0, -1.419], [0.0, 4.014, -1.419], [4.014, 8.028, -1.419], [4.014, 0.0, -1.419], [4.014, 4.014, -1.419], [0.0, 10.034, 0.0], [0.0, 2.007, 0.0], [0.0, 6.021, 0.0], [4.014, 10.034, 0.0], [4.014, 2.007, 0.0], [4.014, 6.021, 0.0], [2.007, 6.021, 1.419], [2.007, 10.034, 1.419], [2.007, 2.007, 1.419], [6.021, 6.021, 1.419], [6.021, 10.034, 1.419], [6.021, 2.007, 1.419], [2.007, 8.028, 2.838], [2.007, 0.0, 2.838], [2.007, 4.014, 2.838], [6.021, 8.028, 2.838], [6.021, 0.0, 2.838], [6.021, 4.014, 2.838], [4.014, 4.014, 4.257], [4.014, 8.028, 4.257], [4.014, 0.0, 4.257], [8.028, 4.014, 4.257], [8.028, 8.028, 4.257], [8.028, 0.0, 4.257], [4.053, 6.032, 5.65], [3.933, 10.044, 5.708], [4.012, 1.987, 5.716], [8.078, 6.013, 5.698], [7.995, 10.046, 5.665], [8.047, 2.0, 5.689], [5.982, 9.981, 7.047], [6.039, 6.002, 7.061], [2.094, 6.04, 7.094], [6.05, 1.922, 7.107], [1.907, 10.168, 7.155], [1.995, 1.997, 7.158], [6.24, 3.998, 8.454], [1.868, 8.093, 8.464], [2.364, 4.029, 8.523], [5.979, 7.986, 8.514], [5.945, 11.917, 8.527], [1.741, 0.093, 8.736], [0.29, 4.292, 9.72], [3.906, 8.313, 9.766], [3.895, 11.971, 9.915], [4.414, 3.643, 10.01], [7.953, 8.017, 10.007], [7.619, 11.845, 10.387], [5.291, 1.616, 11.258], [3.186, 10.132, 11.396], [0.126, 6.075, 11.452], [7.098, 9.649, 11.591], [0.616, 3.047, 11.726], [3.492, 6.992, 11.733], [4.423, 4.714, 12.266], [1.642, 0.728, 12.311], [1.59, 8.354, 13.023], [7.232, 1.121, 13.023], [4.079, 0.32, 13.096], [1.903, 5.073, 13.146], [4.65, 9.006, 13.197], [6.925, 4.432, 13.225], [5.855, 6.778, 13.68], [0.28, 10.597, 13.678], [3.036, 2.705, 13.762], [5.954, 11.064, 14.433], [5.476, 2.392, 14.472], [2.792, 10.374, 14.512], [0.187, 6.448, 14.57], [3.339, 7.074, 14.618], [0.602, 3.042, 14.636], [4.407, 4.715, 15.23], [1.708, 0.705, 15.249], [7.086, 8.738, 15.343], [4.2, 0.379, 15.962], [6.874, 4.426, 16.016], [1.54, 8.426, 16.0], [4.595, 9.052, 16.004], [7.241, 0.99, 15.947], [1.926, 5.029, 16.002], [0.379, 10.75, 16.606], [3.066, 2.694, 16.607], [5.736, 6.717, 16.62], [5.537, 2.377, 17.441], [0.188, 6.386, 17.475], [2.854, 10.414, 17.45], [5.93, 11.068, 17.444], [0.588, 3.039, 17.472], [3.263, 7.047, 17.468], [7.078, 8.73, 18.166], [1.721, 0.704, 18.16], [4.402, 4.711, 18.177], [7.295, 1.036, 18.918], [1.947, 5.044, 18.939], [4.614, 9.061, 18.927], [4.18, 0.371, 18.924], [6.857, 4.379, 18.94], [1.506, 8.398, 18.935], [0.381, 10.738, 19.593], [3.062, 2.704, 19.591], [5.736, 6.719, 19.602], [5.528, 2.408, 20.353], [0.18, 6.423, 20.357], [2.846, 10.445, 20.357], [5.943, 11.033, 20.349], [0.6, 2.998, 20.364], [3.278, 7.009, 20.37], [1.728, 0.704, 21.037], [4.392, 4.7, 21.043], [7.073, 8.726, 21.005], [6.878, 4.363, 21.792], [1.537, 8.378, 21.782], [4.213, 0.358, 21.778], [7.269, 1.047, 21.787], [1.907, 5.052, 21.785], [4.581, 9.076, 21.781], [0.378, 10.743, 22.566], [3.063, 2.704, 22.618], [5.749, 6.71, 22.569]]}, "structure_relaxed_in_r2scan": {"lattice_angstrom": [[8.028, 0.0, 0.0], [0.0, 12.041, 0.0], [-2.973, -1.312, 39.322]], "species": ["Ge", "Ge", "Ge", "Ge", "Ge", "Ge", "Nb", "Nb", "Nb", "Ge", "Ge", "Ge", "Ge", "Ge", "Ge", "Ge", "Nb", "Nb", "Nb", "Nb", "Nb", "Nb", "Ge", "Ge", "Al", "As", "As", "As", "As", "As", "As", "Al", "Al", "Al", "Al", "Al", "Al", "As", "As", "As", "As", "As", "As", "Al", "Al", "Al", "Al", "Al", "Al", "As", "As", "As", "As", "As", "As", "Al", "Al", "Al", "Al", "Al", "Al", "As", "As", "As", "As", "As", "As", "Al", "Al", "Al", "Al", "Al", "Al", "As", "As", "As", "As", "As", "As", "Al", "Al", "Al", "Al", "Al", "Al", "As", "As", "As", "As", "As", "As", "Al", "Al", "Al", "Al", "Al", "Al", "As", "As", "As", "As", "As", "As", "Al", "Al", "Al", "Al", "Al", "Al", "As", "As", "As", "As", "As", "As", "Al", "Al", "Al", "Al", "Al", "Al", "As", "As", "As", "As", "As", "As", "Ge", "Ge", "Nb", "Nb", "Nb", "Nb", "Nb", "Nb", "Ge", "Ge", "Ge", "Ge", "Ge", "Ge", "Ge", "Ge", "Ge", "Nb", "Nb", "Nb", "Ge", "Ge", "Ge", "Ge", "Ge", "Ge", "Ge", "Ge", "Ge", "Nb", "Nb", "Nb", "Nb", "Nb", "Nb", "Ge", "Ge", "Ge", "Ge", "Ge", "Ge", "Ge", "Ge", "Ge", "Nb", "Nb", "Nb", "Ge", "Ge", "Ge", "Ge", "Ge", "Ge", "Ge", "Ge", "Ge", "Nb", "Nb", "Nb", "Nb", "Nb", "Nb", "Ge", "Ge", "Ge"], "cartesian_positions_angstrom": [[3.545, 4.389, -15.987], [0.474, 3.643, -15.989], [5.813, 11.691, -15.98], [6.236, 8.38, -15.976], [0.886, 0.364, -15.958], [3.131, 7.664, -15.956], [2.011, 10.035, -15.56], [7.388, 5.999, -15.482], [4.654, 2.028, -15.485], [4.409, 9.851, -14.615], [7.64, 10.221, -14.618], [1.778, 5.798, -14.48], [2.238, 2.234, -14.481], [7.031, 1.701, -14.512], [5.013, 6.328, -14.508], [6.02, 4.013, -13.895], [0.7, 0.344, -13.194], [3.32, 7.688, -13.193], [3.51, 4.327, -13.197], [0.504, 3.703, -13.2], [5.89, 11.518, -13.163], [6.158, 8.552, -13.163], [0.565, 7.615, -13.169], [3.456, 0.416, -13.179], [2.012, 10.038, -12.882], [4.193, 9.835, -11.49], [7.853, 10.235, -11.494], [0.024, 5.76, -11.453], [3.99, 2.267, -11.454], [0.021, 2.023, -11.284], [3.989, 6.006, -11.281], [2.009, 10.034, -9.958], [6.063, 5.987, -9.993], [5.977, 2.04, -9.993], [1.946, 5.965, -9.934], [2.066, 2.062, -9.937], [6.024, 10.034, -9.828], [2.023, 12.048, -8.558], [1.991, 8.022, -8.557], [6.02, 4.013, -8.52], [6.066, 7.983, -8.519], [5.977, 0.043, -8.52], [2.006, 4.012, -8.452], [8.023, 12.045, -7.131], [4.019, 8.024, -7.131], [4.024, 4.024, -7.085], [3.995, 12.036, -7.08], [0.02, 8.032, -7.079], [8.016, 4.003, -7.085], [4.012, 2.009, -5.672], [4.016, 6.035, -5.679], [4.013, 10.019, -5.685], [8.025, 1.992, -5.679], [8.03, 6.018, -5.672], [8.028, 10.049, -5.684], [6.021, 10.034, -4.257], [6.021, 2.007, -4.257], [6.021, 6.021, -4.257], [2.007, 10.034, -4.257], [2.007, 2.007, -4.257], [2.007, 6.021, -4.257], [6.021, 0.0, -2.838], [6.021, 4.014, -2.838], [6.021, 8.028, -2.838], [2.007, 12.041, -2.838], [2.007, 4.014, -2.838], [2.007, 8.028, -2.838], [0.0, 8.028, -1.419], [0.0, 0.0, -1.419], [0.0, 4.014, -1.419], [4.014, 8.028, -1.419], [4.014, 0.0, -1.419], [4.014, 4.014, -1.419], [0.0, 10.034, 0.0], [0.0, 2.007, 0.0], [0.0, 6.021, 0.0], [4.014, 10.034, 0.0], [4.014, 2.007, 0.0], [4.014, 6.021, 0.0], [2.007, 6.021, 1.419], [2.007, 10.034, 1.419], [2.007, 2.007, 1.419], [6.021, 6.021, 1.419], [6.021, 10.034, 1.419], [6.021, 2.007, 1.419], [2.007, 8.028, 2.838], [2.007, 0.0, 2.838], [2.007, 4.014, 2.838], [6.021, 8.028, 2.838], [6.021, 0.0, 2.838], [6.021, 4.014, 2.838], [4.014, 4.014, 4.257], [4.014, 8.028, 4.257], [4.014, 0.0, 4.257], [8.028, 4.014, 4.257], [8.028, 8.028, 4.257], [8.028, 0.0, 4.257], [4.055, 6.035, 5.653], [3.957, 10.04, 5.697], [4.019, 1.99, 5.699], [8.072, 6.015, 5.695], [8.009, 10.043, 5.654], [8.043, 2.006, 5.679], [6.005, 9.998, 7.055], [6.04, 6.016, 7.085], [2.089, 6.052, 7.097], [6.047, 1.95, 7.111], [1.931, 10.137, 7.138], [2.002, 2.01, 7.134], [6.201, 4.006, 8.484], [1.873, 8.09, 8.481], [2.346, 4.033, 8.504], [5.992, 8.016, 8.525], [5.979, 11.947, 8.522], [1.785, 0.079, 8.672], [0.277, 4.246, 9.738], [3.918, 8.321, 9.798], [3.908, 11.967, 9.919], [4.359, 3.669, 10.049], [7.953, 8.056, 10.047], [7.747, 11.854, 10.32], [5.219, 1.615, 11.258], [3.15, 10.147, 11.388], [0.092, 6.038, 11.426], [7.123, 9.735, 11.633], [0.642, 3.039, 11.762], [3.49, 6.99, 11.737], [4.445, 4.75, 12.311], [1.616, 0.716, 12.293], [1.603, 8.327, 13.026], [7.191, 1.095, 13.046], [4.064, 0.31, 13.128], [1.905, 5.083, 13.14], [4.63, 9.038, 13.185], [6.906, 4.387, 13.224], [5.823, 6.793, 13.768], [0.301, 10.626, 13.782], [3.029, 2.691, 13.793], [5.939, 11.043, 14.458], [5.464, 2.377, 14.52], [2.769, 10.347, 14.507], [0.161, 6.432, 14.557], [3.329, 7.085, 14.621], [0.614, 3.041, 14.649], [4.383, 4.719, 15.226], [1.703, 0.682, 15.236], [7.073, 8.734, 15.361], [4.194, 0.364, 15.953], [6.869, 4.407, 16.005], [1.534, 8.406, 15.995], [4.574, 9.051, 15.993], [7.229, 0.991, 15.943], [1.899, 5.037, 15.992], [0.374, 10.744, 16.644], [3.046, 2.694, 16.616], [5.722, 6.713, 16.622], [5.517, 2.378, 17.439], [0.166, 6.395, 17.489], [2.845, 10.421, 17.455], [5.929, 11.046, 17.454], [0.576, 3.026, 17.488], [3.26, 7.029, 17.476], [7.064, 8.718, 18.183], [1.712, 0.702, 18.156], [4.388, 4.699, 18.166], [7.283, 1.034, 18.916], [1.931, 5.053, 18.943], [4.601, 9.068, 18.933], [4.173, 0.356, 18.926], [6.843, 4.371, 18.94], [1.492, 8.388, 18.93], [0.373, 10.737, 19.594], [3.048, 2.703, 19.576], [5.724, 6.714, 19.593], [5.522, 2.388, 20.36], [0.177, 6.411, 20.37], [2.848, 10.43, 20.349], [5.925, 11.042, 20.359], [0.575, 3.012, 20.371], [3.251, 7.017, 20.362], [1.724, 0.701, 20.995], [4.374, 4.703, 20.996], [7.062, 8.725, 20.997], [6.826, 4.359, 21.832], [1.522, 8.377, 21.801], [4.191, 0.352, 21.824], [7.294, 1.041, 21.831], [1.916, 5.055, 21.834], [4.577, 9.072, 21.798], [0.378, 10.719, 22.533], [3.048, 2.7, 22.593], [5.722, 6.728, 22.535]]}}], "notes_on_the_results": {"notes": ["in cell 2 the two interfaces together are rich in the semiconductor's anions, as the search could choose among a face's endings and add atoms; a real contact with fewer to draw on could have another barrier", "the chemical potentials given are in the middle of the range that the two crystals allow; the search could add or remove atoms at those, as if from a reservoir, and the interface energy includes what that gained; had the two crystals been their only source, with pure elements left over, the same cells would give about 1.6 J/m², or less if those elements reacted in turn"]}, "run_times": ["structure search with the learned potential PET-MAD, 3 runs (192 to 223 atoms): 575 to 743 s each on 16 vCPUs (AMD EPYC, Intel Xeon).", "r²SCAN relaxation in our DFT code, 2 runs (192 to 194 atoms): 359 s each on 16 vCPUs (AMD EPYC).", "r²SCAN single point in our DFT code (194 atoms): 401 s on 60 vCPUs (Intel Xeon).", "r²SCAN single point in our DFT code (192 atoms): 174 s on 60 vCPUs (AMD EPYC)."]}